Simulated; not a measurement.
{"formula": "Ca3ZrSi2O9", "space_group": "P2_1/c", "property": "infrared spectrum", "method": {"name": "r²SCAN, from the harmonic vibrations at Γ and the Born charges", "program": "dft", "known_error": "In our tests of r²SCAN on 200 measured infrared and Raman lines of 41 crystals, half of the frequencies were within 1.6% and nine in ten within 7%, soft ones worst, but no intensity was compared with a measurement."}, "notes": ["By symmetry, the optical modes are 45Ag + 45Bg, seen in Raman spectra alone; and 44Au + 43Bu, seen in infrared spectra alone.", "Only a few kinds of bond are examined in naming a mode's motion, so it may also stretch others.", "The lines are at their harmonic, transverse frequencies. Stability away from Γ wasn't calculated. Intensities are areas, averaged over directions and for a mole of the formula as it's written. A relative one has the largest as 100, and is null where symmetry forbids the line. Brackets give the direction of the field that is absorbed. Only the main shares of the kinetic energy are given.", "The remaining notes are on the crystal's structure and ground state.", "The gap in r²SCAN is typically 20 to 30% too narrow, by our tests."], "caution": "Some of these results are doubtful; see the notes after them.", "structure": {"cell": {"a": 7.374, "b": 10.181, "c": 10.425, "beta": 91.09}, "sites": [["Ca", "4e", 0.1183, 0.1721, 0.0883], ["Ca", "4e", 0.3646, 0.0788, 0.3871], ["Ca", "4e", 0.3732, 0.6955, 0.4003], ["Zr", "4e", 0.1228, 0.5643, 0.1149], ["Si", "4e", 0.1674, 0.6234, 0.6833], ["Si", "4e", 0.4017, 0.1352, 0.809], ["O", "4e", 0.0856, 0.0047, 0.2532], ["O", "4e", 0.095, 0.111, 0.511], ["O", "4e", 0.1063, 0.7363, 0.2436], ["O", "4e", 0.1418, 0.6191, 0.5308], ["O", "4e", 0.3061, 0.5002, 0.2631], ["O", "4e", 0.3425, 0.6083, 0.0154], ["O", "4e", 0.3557, 0.235, 0.2246], ["O", "4e", 0.3792, 0.1679, 0.9585], ["O", "4e", 0.3834, 0.6063, 0.7265]], "relaxed_in": "r²SCAN", "starting_structure": "a measured one from the Crystallography Open Database"}, "values": {"infrared_active_lines": 87, "strongest_line_cm-1": 856, "its_intensity_km_per_mol": 693, "total_intensity_km_per_mol": 11561, "highest_polar_longitudinal_frequency_cm-1": 1090, "lines": [{"frequency_cm-1": 83, "symmetry": "Au (∥ b)", "relative_intensity": 1, "raman_active": false, "kinetic_energy": "O 41%, Ca 35%, Zr 20%"}, {"frequency_cm-1": 86, "symmetry": "Ag", "relative_intensity": null, "raman_active": true, "kinetic_energy": "O 49%, Ca 28%"}, {"frequency_cm-1": 92, "symmetry": "Bg", "relative_intensity": null, "raman_active": true, "kinetic_energy": "O 44%, Ca 28%, Zr 26%"}, {"frequency_cm-1": 93, "symmetry": "Bu (⊥ b)", "relative_intensity": 10, "raman_active": false, "kinetic_energy": "O 56%, Ca 31%"}, {"frequency_cm-1": 94, "symmetry": "Ag", "relative_intensity": null, "raman_active": true, "kinetic_energy": "O 41%, Zr 27%, Ca 22%"}, {"frequency_cm-1": 96, "symmetry": "Bu (⊥ b)", "relative_intensity": 6, "raman_active": false, "kinetic_energy": "Zr 33%, Ca 33%, O 29%"}, {"frequency_cm-1": 98, "symmetry": "Au (∥ b)", "relative_intensity": 5, "raman_active": false, "kinetic_energy": "O 56%, Ca 22%, Zr 21%"}, {"frequency_cm-1": 98, "symmetry": "Bg", "relative_intensity": null, "raman_active": true, "kinetic_energy": "O 61%, Ca 18%"}, {"frequency_cm-1": 104, "symmetry": "Au (∥ b)", "relative_intensity": 2, "raman_active": false, "kinetic_energy": "O 36%, Zr 35%, Ca 22%"}, {"frequency_cm-1": 107, "symmetry": "Ag", "relative_intensity": null, "raman_active": true, "kinetic_energy": "Ca 40%, O 36%, Si 18%"}, {"frequency_cm-1": 120, "symmetry": "Au (∥ b)", "relative_intensity": 0, "raman_active": false, "kinetic_energy": "O 45%, Ca 27%, Zr 19%"}, {"frequency_cm-1": 123, "symmetry": "Ag", "relative_intensity": null, "raman_active": true, "kinetic_energy": "Ca 58%, O 27%"}, {"frequency_cm-1": 124, "symmetry": "Bu (⊥ b)", "relative_intensity": 0, "raman_active": false, "kinetic_energy": "Ca 53%, O 37%"}, {"frequency_cm-1": 125, "symmetry": "Bg", "relative_intensity": null, "raman_active": true, "kinetic_energy": "O 43%, Ca 29%, Zr 20%"}, {"frequency_cm-1": 128, "symmetry": "Bu (⊥ b)", "relative_intensity": 0, "raman_active": false, "kinetic_energy": "O 66%"}, {"frequency_cm-1": 129, "symmetry": "Ag", "relative_intensity": null, "raman_active": true, "kinetic_energy": "O 48%, Ca 32%"}, {"frequency_cm-1": 133, "symmetry": "Bg", "relative_intensity": null, "raman_active": true, "kinetic_energy": "O 54%, Ca 33%"}, {"frequency_cm-1": 138, "symmetry": "Au (∥ b)", "relative_intensity": 0, "raman_active": false, "kinetic_energy": "Ca 65%, O 17%, Zr 15%"}, {"frequency_cm-1": 138, "symmetry": "Bg", "relative_intensity": null, "raman_active": true, "kinetic_energy": "Ca 62%, O 23%"}, {"frequency_cm-1": 141, "symmetry": "Bu (⊥ b)", "relative_intensity": 0, "raman_active": false, "kinetic_energy": "O 58%, Ca 25%"}, {"frequency_cm-1": 143, "symmetry": "Bg", "relative_intensity": null, "raman_active": true, "kinetic_energy": "Ca 52%, O 30%"}, {"frequency_cm-1": 145, "symmetry": "Ag", "relative_intensity": null, "raman_active": true, "kinetic_energy": "O 61%, Ca 23%"}, {"frequency_cm-1": 147, "symmetry": "Bu (⊥ b)", "relative_intensity": 3, "raman_active": false, "kinetic_energy": "O 46%, Zr 23%, Ca 20%"}, {"frequency_cm-1": 148, "symmetry": "Ag", "relative_intensity": null, "raman_active": true, "kinetic_energy": "Zr 37%, O 33%, Ca 28%"}, {"frequency_cm-1": 149, "symmetry": "Au (∥ b)", "relative_intensity": 10, "raman_active": false, "kinetic_energy": "O 47%, Ca 36%"}, {"frequency_cm-1": 154, "symmetry": "Au (∥ b)", "relative_intensity": 9, "raman_active": false, "kinetic_energy": "Ca 60%, O 24%"}, {"frequency_cm-1": 154, "symmetry": "Ag", "relative_intensity": null, "raman_active": true, "kinetic_energy": "Ca 43%, O 37%"}, {"frequency_cm-1": 164, "symmetry": "Au (∥ b)", "relative_intensity": 2, "raman_active": false, "kinetic_energy": "Ca 36%, O 34%, Zr 20%"}, {"frequency_cm-1": 164, "symmetry": "Bg", "relative_intensity": null, "raman_active": true, "kinetic_energy": "O 35%, Zr 32%, Ca 27%"}, {"frequency_cm-1": 167, "symmetry": "Bu (⊥ b)", "relative_intensity": 7, "raman_active": false, "kinetic_energy": "Ca 68%, O 18%"}, {"frequency_cm-1": 169, "symmetry": "Ag", "relative_intensity": null, "raman_active": true, "kinetic_energy": "Ca 55%, O 33%"}, {"frequency_cm-1": 173, "symmetry": "Bg", "relative_intensity": null, "raman_active": true, "kinetic_energy": "Ca 65%, O 20%"}, {"frequency_cm-1": 175, "symmetry": "Bu (⊥ b)", "relative_intensity": 1, "raman_active": false, "kinetic_energy": "Ca 51%, Zr 30%, O 18%"}, {"frequency_cm-1": 176, "symmetry": "Bg", "relative_intensity": null, "raman_active": true, "kinetic_energy": "Ca 55%, Zr 25%, O 15%"}, {"frequency_cm-1": 176, "symmetry": "Ag", "relative_intensity": null, "raman_active": true, "kinetic_energy": "Ca 68%, Zr 22%"}, {"frequency_cm-1": 179, "symmetry": "Au (∥ b)", "relative_intensity": 12, "raman_active": false, "kinetic_energy": "O 63%, Si 18%"}, {"frequency_cm-1": 180, "symmetry": "Bu (⊥ b)", "relative_intensity": 6, "raman_active": false, "kinetic_energy": "O 45%, Ca 43%"}, {"frequency_cm-1": 186, "symmetry": "Au (∥ b)", "relative_intensity": 0, "raman_active": false, "kinetic_energy": "O 52%, Ca 31%"}, {"frequency_cm-1": 192, "symmetry": "Ag", "relative_intensity": null, "raman_active": true, "kinetic_energy": "Ca 38%, O 32%, Zr 26%"}, {"frequency_cm-1": 192, "symmetry": "Bg", "relative_intensity": null, "raman_active": true, "kinetic_energy": "Ca 46%, O 38%"}, {"frequency_cm-1": 197, "symmetry": "Au (∥ b)", "relative_intensity": 11, "raman_active": false, "kinetic_energy": "Ca 74%, O 19%"}, {"frequency_cm-1": 198, "symmetry": "Bg", "relative_intensity": null, "raman_active": true, "kinetic_energy": "O 49%, Ca 32%"}, {"frequency_cm-1": 198, "symmetry": "Bu (⊥ b)", "relative_intensity": 4, "raman_active": false, "kinetic_energy": "Ca 60%, O 28%"}, {"frequency_cm-1": 199, "symmetry": "Ag", "relative_intensity": null, "raman_active": true, "kinetic_energy": "Ca 54%, O 37%"}, {"frequency_cm-1": 201, "symmetry": "Au (∥ b)", "relative_intensity": 14, "raman_active": false, "kinetic_energy": "Ca 67%, O 22%"}, {"frequency_cm-1": 210, "symmetry": "Ag", "relative_intensity": null, "raman_active": true, "kinetic_energy": "Ca 43%, O 39%"}, {"frequency_cm-1": 211, "symmetry": "Bu (⊥ b)", "relative_intensity": 4, "raman_active": false, "kinetic_energy": "Ca 64%, O 18%"}, {"frequency_cm-1": 212, "symmetry": "Bg", "relative_intensity": null, "raman_active": true, "kinetic_energy": "O 47%, Ca 34%"}, {"frequency_cm-1": 216, "symmetry": "Bg", "relative_intensity": null, "raman_active": true, "kinetic_energy": "Ca 50%, O 33%"}, {"frequency_cm-1": 229, "symmetry": "Au (∥ b)", "relative_intensity": 17, "raman_active": false, "kinetic_energy": "O 52%, Ca 27%"}, {"frequency_cm-1": 230, "symmetry": "Ag", "relative_intensity": null, "raman_active": true, "kinetic_energy": "O 50%, Ca 41%"}, {"frequency_cm-1": 231, "symmetry": "Au (∥ b)", "relative_intensity": 7, "raman_active": false, "kinetic_energy": "O 45%, Ca 42%"}, {"frequency_cm-1": 231, "symmetry": "Bu (⊥ b)", "relative_intensity": 32, "raman_active": false, "kinetic_energy": "O 48%, Ca 38%"}, {"frequency_cm-1": 238, "symmetry": "Bg", "relative_intensity": null, "raman_active": true, "kinetic_energy": "Ca 46%, O 28%"}, {"frequency_cm-1": 238, "symmetry": "Au (∥ b)", "relative_intensity": 9, "raman_active": false, "kinetic_energy": "Ca 53%, O 37%"}, {"frequency_cm-1": 238, "symmetry": "Bu (⊥ b)", "relative_intensity": 52, "raman_active": false, "kinetic_energy": "Ca 53%, O 39%"}, {"frequency_cm-1": 242, "symmetry": "Bg", "relative_intensity": null, "raman_active": true, "kinetic_energy": "Ca 51%, O 39%"}, {"frequency_cm-1": 249, "symmetry": "Au (∥ b)", "relative_intensity": 11, "raman_active": false, "kinetic_energy": "Ca 56%, O 38%"}, {"frequency_cm-1": 251, "symmetry": "Bu (⊥ b)", "relative_intensity": 51, "raman_active": false, "kinetic_energy": "O 45%, Ca 43%"}, {"frequency_cm-1": 252, "symmetry": "Ag", "relative_intensity": null, "raman_active": true, "kinetic_energy": "O 58%, Ca 32%"}, {"frequency_cm-1": 252, "symmetry": "Bg", "relative_intensity": null, "raman_active": true, "kinetic_energy": "O 49%, Ca 39%"}, {"frequency_cm-1": 259, "symmetry": "Bg", "relative_intensity": null, "raman_active": true, "kinetic_energy": "O 48%, Ca 41%"}, {"frequency_cm-1": 261, "symmetry": "Ag", "relative_intensity": null, "raman_active": true, "kinetic_energy": "O 46%, Ca 32%"}, {"frequency_cm-1": 261, "symmetry": "Au (∥ b)", "relative_intensity": 2, "raman_active": false, "kinetic_energy": "O 62%, Ca 21%"}, {"frequency_cm-1": 265, "symmetry": "Ag", "relative_intensity": null, "raman_active": true, "kinetic_energy": "Ca 42%, O 35%, Zr 16%"}, {"frequency_cm-1": 267, "symmetry": "Bu (⊥ b)", "relative_intensity": 5, "raman_active": false, "kinetic_energy": "O 38%, Ca 36%"}, {"frequency_cm-1": 273, "symmetry": "Au (∥ b)", "relative_intensity": 3, "raman_active": false, "kinetic_energy": "Ca 49%, O 47%"}, {"frequency_cm-1": 273, "symmetry": "Bu (⊥ b)", "relative_intensity": 11, "raman_active": false, "kinetic_energy": "Ca 51%, O 40%"}, {"frequency_cm-1": 277, "symmetry": "Ag", "relative_intensity": null, "raman_active": true, "kinetic_energy": "Ca 54%, O 27%, Zr 16%"}, {"frequency_cm-1": 279, "symmetry": "Bu (⊥ b)", "relative_intensity": 36, "raman_active": false, "kinetic_energy": "O 66%, Ca 22%"}, {"frequency_cm-1": 281, "symmetry": "Ag", "relative_intensity": null, "raman_active": true, "kinetic_energy": "O 65%, Ca 29%"}, {"frequency_cm-1": 284, "symmetry": "Bg", "relative_intensity": null, "raman_active": true, "kinetic_energy": "Ca 47%, O 31%, Zr 18%"}, {"frequency_cm-1": 288, "symmetry": "Au (∥ b)", "relative_intensity": 5, "raman_active": false, "kinetic_energy": "O 67%, Ca 29%"}, {"frequency_cm-1": 290, "symmetry": "Bu (⊥ b)", "relative_intensity": 55, "raman_active": false, "kinetic_energy": "Ca 60%, O 32%"}, {"frequency_cm-1": 290, "symmetry": "Ag", "relative_intensity": null, "raman_active": true, "kinetic_energy": "O 53%, Ca 30%"}, {"frequency_cm-1": 293, "symmetry": "Bg", "relative_intensity": null, "raman_active": true, "kinetic_energy": "O 82%"}, {"frequency_cm-1": 296, "symmetry": "Bu (⊥ b)", "relative_intensity": 14, "raman_active": false, "kinetic_energy": "O 69%, Ca 16%"}, {"frequency_cm-1": 297, "symmetry": "Ag", "relative_intensity": null, "raman_active": true, "kinetic_energy": "O 90%"}, {"frequency_cm-1": 301, "symmetry": "Au (∥ b)", "relative_intensity": 12, "raman_active": false, "kinetic_energy": "O 68%"}, {"frequency_cm-1": 303, "symmetry": "Bg", "relative_intensity": null, "raman_active": true, "kinetic_energy": "O 76%, Ca 16%"}, {"frequency_cm-1": 310, "symmetry": "Bg", "relative_intensity": null, "raman_active": true, "kinetic_energy": "O 44%, Ca 43%"}, {"frequency_cm-1": 320, "symmetry": "Au (∥ b)", "relative_intensity": 0, "raman_active": false, "kinetic_energy": "O 68%"}, {"frequency_cm-1": 320, "symmetry": "Ag", "relative_intensity": null, "raman_active": true, "kinetic_energy": "O 83%"}, {"frequency_cm-1": 321, "symmetry": "Bu (⊥ b)", "relative_intensity": 11, "raman_active": false, "kinetic_energy": "O 84%"}, {"frequency_cm-1": 325, "symmetry": "Ag", "relative_intensity": null, "raman_active": true, "kinetic_energy": "Ca 47%, O 37%"}, {"frequency_cm-1": 325, "symmetry": "Bg", "relative_intensity": null, "raman_active": true, "kinetic_energy": "O 66%, Zr 21%"}, {"frequency_cm-1": 331, "symmetry": "Bu (⊥ b)", "relative_intensity": 0, "raman_active": false, "kinetic_energy": "O 85%"}, {"frequency_cm-1": 341, "symmetry": "Au (∥ b)", "relative_intensity": 42, "raman_active": false, "kinetic_energy": "O 78%, Ca 19%"}, {"frequency_cm-1": 342, "symmetry": "Bu (⊥ b)", "relative_intensity": 0, "raman_active": false, "kinetic_energy": "O 90%", "motion": "bends Si₂O₇ groups"}, {"frequency_cm-1": 342, "symmetry": "Bg", "relative_intensity": null, "raman_active": true, "kinetic_energy": "O 72%"}, {"frequency_cm-1": 348, "symmetry": "Bg", "relative_intensity": null, "raman_active": true, "kinetic_energy": "O 79%", "motion": "bends Si₂O₇ groups"}, {"frequency_cm-1": 354, "symmetry": "Au (∥ b)", "relative_intensity": 5, "raman_active": false, "kinetic_energy": "O 76%, Ca 17%"}, {"frequency_cm-1": 354, "symmetry": "Ag", "relative_intensity": null, "raman_active": true, "kinetic_energy": "O 83%", "motion": "bends Si₂O₇ groups"}, {"frequency_cm-1": 357, "symmetry": "Ag", "relative_intensity": null, "raman_active": true, "kinetic_energy": "O 73%", "motion": "bends Si₂O₇ groups"}, {"frequency_cm-1": 360, "symmetry": "Bu (⊥ b)", "relative_intensity": 13, "raman_active": false, "kinetic_energy": "O 74%, Ca 19%", "motion": "bends Si₂O₇ groups"}, {"frequency_cm-1": 361, "symmetry": "Bg", "relative_intensity": null, "raman_active": true, "kinetic_energy": "O 84%"}, {"frequency_cm-1": 361, "symmetry": "Au (∥ b)", "relative_intensity": 0, "raman_active": false, "kinetic_energy": "O 78%", "motion": "bends Si₂O₇ groups"}, {"frequency_cm-1": 372, "symmetry": "Bg", "relative_intensity": null, "raman_active": true, "kinetic_energy": "O 71%"}, {"frequency_cm-1": 375, "symmetry": "Au (∥ b)", "relative_intensity": 3, "raman_active": false, "kinetic_energy": "O 80%", "motion": "bends Si₂O₇ groups"}, {"frequency_cm-1": 375, "symmetry": "Ag", "relative_intensity": null, "raman_active": true, "kinetic_energy": "O 91%"}, {"frequency_cm-1": 376, "symmetry": "Bu (⊥ b)", "relative_intensity": 57, "raman_active": false, "kinetic_energy": "O 88%", "motion": "bends Si₂O₇ groups"}, {"frequency_cm-1": 388, "symmetry": "Bu (⊥ b)", "relative_intensity": 36, "raman_active": false, "kinetic_energy": "O 89%", "motion": "bends Si₂O₇ groups"}, {"frequency_cm-1": 395, "symmetry": "Ag", "relative_intensity": null, "raman_active": true, "kinetic_energy": "O 77%", "motion": "bends Si₂O₇ groups"}, {"frequency_cm-1": 400, "symmetry": "Bg", "relative_intensity": null, "raman_active": true, "kinetic_energy": "O 82%", "motion": "bends Si₂O₇ groups"}, {"frequency_cm-1": 403, "symmetry": "Au (∥ b)", "relative_intensity": 17, "raman_active": false, "kinetic_energy": "O 87%", "motion": "bends Si₂O₇ groups"}, {"frequency_cm-1": 404, "symmetry": "Bu (⊥ b)", "relative_intensity": 10, "raman_active": false, "kinetic_energy": "O 89%"}, {"frequency_cm-1": 405, "symmetry": "Ag", "relative_intensity": null, "raman_active": true, "kinetic_energy": "O 97%", "motion": "bends Si₂O₇ groups"}, {"frequency_cm-1": 408, "symmetry": "Bg", "relative_intensity": null, "raman_active": true, "kinetic_energy": "O 95%", "motion": "bends Si₂O₇ groups"}, {"frequency_cm-1": 417, "symmetry": "Au (∥ b)", "relative_intensity": 16, "raman_active": false, "kinetic_energy": "O 88%", "motion": "bends Si₂O₇ groups"}, {"frequency_cm-1": 426, "symmetry": "Au (∥ b)", "relative_intensity": 13, "raman_active": false, "kinetic_energy": "O 83%"}, {"frequency_cm-1": 428, "symmetry": "Bg", "relative_intensity": null, "raman_active": true, "kinetic_energy": "O 96%"}, {"frequency_cm-1": 430, "symmetry": "Ag", "relative_intensity": null, "raman_active": true, "kinetic_energy": "O 94%", "motion": "stretches Zr–O"}, {"frequency_cm-1": 440, "symmetry": "Bu (⊥ b)", "relative_intensity": 25, "raman_active": false, "kinetic_energy": "O 85%", "motion": "bends Si₂O₇ groups"}, {"frequency_cm-1": 442, "symmetry": "Ag", "relative_intensity": null, "raman_active": true, "kinetic_energy": "O 81%", "motion": "bends Si₂O₇ groups"}, {"frequency_cm-1": 454, "symmetry": "Au (∥ b)", "relative_intensity": 5, "raman_active": false, "kinetic_energy": "O 71%, Si 24%", "motion": "bends Si₂O₇ groups"}, {"frequency_cm-1": 454, "symmetry": "Bu (⊥ b)", "relative_intensity": 100, "raman_active": false, "kinetic_energy": "O 73%, Si 23%", "motion": "bends Si₂O₇ groups"}, {"frequency_cm-1": 456, "symmetry": "Bg", "relative_intensity": null, "raman_active": true, "kinetic_energy": "O 82%", "motion": "bends Si₂O₇ groups"}, {"frequency_cm-1": 460, "symmetry": "Bg", "relative_intensity": null, "raman_active": true, "kinetic_energy": "O 73%, Si 25%", "motion": "bends Si₂O₇ groups"}, {"frequency_cm-1": 471, "symmetry": "Ag", "relative_intensity": null, "raman_active": true, "kinetic_energy": "O 75%, Si 19%", "motion": "bends Si₂O₇ groups"}, {"frequency_cm-1": 475, "symmetry": "Bu (⊥ b)", "relative_intensity": 28, "raman_active": false, "kinetic_energy": "O 81%", "motion": "stretches Zr–O"}, {"frequency_cm-1": 478, "symmetry": "Au (∥ b)", "relative_intensity": 3, "raman_active": false, "kinetic_energy": "O 77%, Si 16%"}, {"frequency_cm-1": 482, "symmetry": "Bu (⊥ b)", "relative_intensity": 36, "raman_active": false, "kinetic_energy": "O 72%, Si 25%", "motion": "bends Si₂O₇ groups"}, {"frequency_cm-1": 488, "symmetry": "Ag", "relative_intensity": null, "raman_active": true, "kinetic_energy": "O 73%, Si 26%", "motion": "bends Si₂O₇ groups"}, {"frequency_cm-1": 489, "symmetry": "Au (∥ b)", "relative_intensity": 30, "raman_active": false, "kinetic_energy": "O 87%", "motion": "stretches Zr–O"}, {"frequency_cm-1": 492, "symmetry": "Bg", "relative_intensity": null, "raman_active": true, "kinetic_energy": "O 72%, Si 24%", "motion": "bends Si₂O₇ groups"}, {"frequency_cm-1": 499, "symmetry": "Bu (⊥ b)", "relative_intensity": 16, "raman_active": false, "kinetic_energy": "O 74%, Si 16%", "motion": "stretches Zr–O"}, {"frequency_cm-1": 500, "symmetry": "Au (∥ b)", "relative_intensity": 12, "raman_active": false, "kinetic_energy": "O 84%", "motion": "bends Si₂O₇ groups"}, {"frequency_cm-1": 512, "symmetry": "Bu (⊥ b)", "relative_intensity": 14, "raman_active": false, "kinetic_energy": "O 72%, Si 24%", "motion": "bends Si₂O₇ groups"}, {"frequency_cm-1": 514, "symmetry": "Au (∥ b)", "relative_intensity": 0, "raman_active": false, "kinetic_energy": "O 68%, Si 26%", "motion": "bends Si₂O₇ groups"}, {"frequency_cm-1": 514, "symmetry": "Bg", "relative_intensity": null, "raman_active": true, "kinetic_energy": "O 68%, Si 28%", "motion": "bends Si₂O₇ groups"}, {"frequency_cm-1": 517, "symmetry": "Ag", "relative_intensity": null, "raman_active": true, "kinetic_energy": "O 70%, Si 26%", "motion": "bends Si₂O₇ groups"}, {"frequency_cm-1": 530, "symmetry": "Au (∥ b)", "relative_intensity": 4, "raman_active": false, "kinetic_energy": "O 77%, Si 21%", "motion": "bends Si₂O₇ groups"}, {"frequency_cm-1": 536, "symmetry": "Ag", "relative_intensity": null, "raman_active": true, "kinetic_energy": "O 79%, Si 19%", "motion": "bends Si₂O₇ groups"}, {"frequency_cm-1": 541, "symmetry": "Bu (⊥ b)", "relative_intensity": 46, "raman_active": false, "kinetic_energy": "O 79%", "motion": "bends Si₂O₇ groups"}, {"frequency_cm-1": 549, "symmetry": "Bg", "relative_intensity": null, "raman_active": true, "kinetic_energy": "O 90%", "motion": "stretches Zr–O"}, {"frequency_cm-1": 550, "symmetry": "Ag", "relative_intensity": null, "raman_active": true, "kinetic_energy": "O 83%", "motion": "stretches Zr–O"}, {"frequency_cm-1": 565, "symmetry": "Bg", "relative_intensity": null, "raman_active": true, "kinetic_energy": "O 78%, Si 16%", "motion": "bends Si₂O₇ groups"}, {"frequency_cm-1": 569, "symmetry": "Bu (⊥ b)", "relative_intensity": 4, "raman_active": false, "kinetic_energy": "O 79%, Si 17%", "motion": "bends Si₂O₇ groups"}, {"frequency_cm-1": 570, "symmetry": "Ag", "relative_intensity": null, "raman_active": true, "kinetic_energy": "O 77%, Si 16%", "motion": "bends Si₂O₇ groups"}, {"frequency_cm-1": 571, "symmetry": "Au (∥ b)", "relative_intensity": 0, "raman_active": false, "kinetic_energy": "O 71%, Si 22%", "motion": "bends Si₂O₇ groups"}, {"frequency_cm-1": 571, "symmetry": "Bg", "relative_intensity": null, "raman_active": true, "kinetic_energy": "O 83%", "motion": "bends Si₂O₇ groups"}, {"frequency_cm-1": 619, "symmetry": "Ag", "relative_intensity": null, "raman_active": true, "kinetic_energy": "O 90%", "motion": "stretches Zr–O"}, {"frequency_cm-1": 620, "symmetry": "Bg", "relative_intensity": null, "raman_active": true, "kinetic_energy": "O 85%", "motion": "stretches Zr–O"}, {"frequency_cm-1": 624, "symmetry": "Bu (⊥ b)", "relative_intensity": 25, "raman_active": false, "kinetic_energy": "O 91%", "motion": "stretches Zr–O"}, {"frequency_cm-1": 628, "symmetry": "Au (∥ b)", "relative_intensity": 6, "raman_active": false, "kinetic_energy": "O 91%", "motion": "stretches Zr–O"}, {"frequency_cm-1": 659, "symmetry": "Au (∥ b)", "relative_intensity": 0, "raman_active": false, "kinetic_energy": "Si 58%, O 41%", "motion": "stretches Si–O symmetrically"}, {"frequency_cm-1": 665, "symmetry": "Bu (⊥ b)", "relative_intensity": 4, "raman_active": false, "kinetic_energy": "Si 53%, O 45%", "motion": "stretches Si–O symmetrically"}, {"frequency_cm-1": 667, "symmetry": "Ag", "relative_intensity": null, "raman_active": true, "kinetic_energy": "Si 51%, O 47%", "motion": "stretches Si–O symmetrically"}, {"frequency_cm-1": 669, "symmetry": "Bg", "relative_intensity": null, "raman_active": true, "kinetic_energy": "O 51%, Si 47%", "motion": "stretches Si–O symmetrically"}, {"frequency_cm-1": 852, "symmetry": "Bg", "relative_intensity": null, "raman_active": true, "kinetic_energy": "O 86%", "motion": "stretches Si–O"}, {"frequency_cm-1": 853, "symmetry": "Au (∥ b)", "relative_intensity": 3, "raman_active": false, "kinetic_energy": "O 87%", "motion": "stretches Si–O"}, {"frequency_cm-1": 856, "symmetry": "Bu (⊥ b)", "relative_intensity": 100, "raman_active": false, "kinetic_energy": "O 86%", "motion": "stretches Si–O"}, {"frequency_cm-1": 857, "symmetry": "Ag", "relative_intensity": null, "raman_active": true, "kinetic_energy": "O 86%", "motion": "stretches Si–O"}, {"frequency_cm-1": 917, "symmetry": "Au (∥ b)", "relative_intensity": 88, "raman_active": false, "kinetic_energy": "O 70%, Si 29%", "motion": "stretches Si–O"}, {"frequency_cm-1": 918, "symmetry": "Bu (⊥ b)", "relative_intensity": 31, "raman_active": false, "kinetic_energy": "O 75%, Si 25%", "motion": "stretches Si–O"}, {"frequency_cm-1": 921, "symmetry": "Ag", "relative_intensity": null, "raman_active": true, "kinetic_energy": "O 68%, Si 32%", "motion": "stretches Si–O"}, {"frequency_cm-1": 921, "symmetry": "Bg", "relative_intensity": null, "raman_active": true, "kinetic_energy": "O 79%, Si 21%", "motion": "stretches Si–O"}, {"frequency_cm-1": 946, "symmetry": "Au (∥ b)", "relative_intensity": 46, "raman_active": false, "kinetic_energy": "O 63%, Si 37%", "motion": "stretches Si–O antisymmetrically"}, {"frequency_cm-1": 946, "symmetry": "Ag", "relative_intensity": null, "raman_active": true, "kinetic_energy": "O 63%, Si 37%", "motion": "stretches Si–O antisymmetrically"}, {"frequency_cm-1": 950, "symmetry": "Bu (⊥ b)", "relative_intensity": 53, "raman_active": false, "kinetic_energy": "O 56%, Si 44%", "motion": "stretches Si–O antisymmetrically"}, {"frequency_cm-1": 957, "symmetry": "Bg", "relative_intensity": null, "raman_active": true, "kinetic_energy": "O 59%, Si 41%", "motion": "stretches Si–O antisymmetrically"}, {"frequency_cm-1": 958, "symmetry": "Ag", "relative_intensity": null, "raman_active": true, "kinetic_energy": "O 63%, Si 37%", "motion": "stretches Si–O antisymmetrically"}, {"frequency_cm-1": 969, "symmetry": "Bu (⊥ b)", "relative_intensity": 50, "raman_active": false, "kinetic_energy": "O 64%, Si 36%", "motion": "stretches Si–O antisymmetrically"}, {"frequency_cm-1": 973, "symmetry": "Au (∥ b)", "relative_intensity": 88, "raman_active": false, "kinetic_energy": "O 62%, Si 38%", "motion": "stretches Si–O antisymmetrically"}, {"frequency_cm-1": 979, "symmetry": "Ag", "relative_intensity": null, "raman_active": true, "kinetic_energy": "O 64%, Si 36%", "motion": "stretches Si–O antisymmetrically"}, {"frequency_cm-1": 983, "symmetry": "Bu (⊥ b)", "relative_intensity": 63, "raman_active": false, "kinetic_energy": "O 62%, Si 37%", "motion": "stretches Si–O antisymmetrically"}, {"frequency_cm-1": 984, "symmetry": "Bg", "relative_intensity": null, "raman_active": true, "kinetic_energy": "O 63%, Si 37%", "motion": "stretches Si–O antisymmetrically"}, {"frequency_cm-1": 985, "symmetry": "Au (∥ b)", "relative_intensity": 9, "raman_active": false, "kinetic_energy": "O 63%, Si 37%", "motion": "stretches Si–O antisymmetrically"}, {"frequency_cm-1": 1014, "symmetry": "Ag", "relative_intensity": null, "raman_active": true, "kinetic_energy": "O 58%, Si 42%", "motion": "stretches Si–O antisymmetrically"}, {"frequency_cm-1": 1029, "symmetry": "Bg", "relative_intensity": null, "raman_active": true, "kinetic_energy": "O 76%, Si 23%", "motion": "stretches Si–O antisymmetrically"}, {"frequency_cm-1": 1031, "symmetry": "Au (∥ b)", "relative_intensity": 0, "raman_active": false, "kinetic_energy": "O 81%, Si 19%", "motion": "stretches Si–O antisymmetrically"}, {"frequency_cm-1": 1035, "symmetry": "Bu (⊥ b)", "relative_intensity": 44, "raman_active": false, "kinetic_energy": "O 80%, Si 19%", "motion": "stretches Si–O antisymmetrically"}, {"frequency_cm-1": 1036, "symmetry": "Ag", "relative_intensity": null, "raman_active": true, "kinetic_energy": "O 81%, Si 19%", "motion": "stretches Si–O antisymmetrically"}, {"frequency_cm-1": 1036, "symmetry": "Bg", "relative_intensity": null, "raman_active": true, "kinetic_energy": "O 59%, Si 41%", "motion": "stretches Si–O antisymmetrically"}, {"frequency_cm-1": 1040, "symmetry": "Bg", "relative_intensity": null, "raman_active": true, "kinetic_energy": "O 62%, Si 38%", "motion": "stretches Si–O antisymmetrically"}, {"frequency_cm-1": 1040, "symmetry": "Au (∥ b)", "relative_intensity": 4, "raman_active": false, "kinetic_energy": "O 59%, Si 40%", "motion": "stretches Si–O antisymmetrically"}, {"frequency_cm-1": 1048, "symmetry": "Bu (⊥ b)", "relative_intensity": 77, "raman_active": false, "kinetic_energy": "O 59%, Si 40%", "motion": "stretches Si–O antisymmetrically"}]}, "ground_state": {"method": "r²SCAN", "program": "dft", "energy_above_hull_meV_per_atom": 0, "magnetic_order": "none"}, "notes_on_the_results": {"notes": ["The second strongest line, at 454 cm⁻¹, is 100% as strong as the strongest, so a small error could make them change places.", "The Born charges, as means over directions and each element's atoms, are 2.42 for Ca, 4.76 for Zr, 3.13 for Si and −2.03 for O. A line's dipole needn't follow from the mean Born charges, since their principal values run from −3.25 to −1.23 for O."]}, "run_times": {"this_property": ["r²SCAN DFPT Γ-point phonons, permittivity and Born charges with their ground state (60 atoms, 12 k-points, further k-points of its own for the field's response): 5.7 min on 16 vCPUs (AMD EPYC)."]}}